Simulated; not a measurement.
{"formula": "Nd2MoTe3O12", "space_group": "Pnma", "property": "orbital make-up of the electronic states", "method": {"name": "r²SCAN+rVV10, with Löwdin's projections of the states", "program": "our DFT code", "known_error": "In our tests on 61 crystals, our DFT code and VASP agreed within 0.05 eV on a centre and 1 point on a share nine times in ten, but another choice of orbitals often changes a share by 10 to 60% of itself, and typically moves a centre by 0.1 eV, or by 0.3 for an early metal's d and 0.7 for a metal's p."}, "notes": ["Our DFT code projects the states on free atoms' orbitals, made orthogonal by Löwdin's method, and our own script averages over energy, so counts and shares are approximate.", "A shell's centre is the mean energy of the middle 80% of its filled states, over all its element's atoms, and its marks are the means around their 10% and 90% points. Its count includes its share of the bonds, so a formally empty shell has one too.", "What a shell has below the lowest energy that is counted, as in the 2s bands of N, O and F, is left out, so its count can be short.", "Energies are from the valence-band top, and states are counted down to −12 eV, or −17 for Te 5s. A shell may have gaps between its marks, so its centre is a mean and needn't be a level. Weight in a distant band can pull a mark far out, and the centre too.", "The shares of the highest filled and the lowest empty state are means over any states that are degenerate with them. Those within 0.3 eV can differ, since a flatter band nearby can outweigh that state.", "The rest of the states lies in shells that aren't named, such as most elements' outer s, or in no orbital, as between the atoms. Most metals' empty p shells aren't projected on, so their neighbours' counts and shares take in part of that weight.", "The d shell of Nd is wide enough to take in part of the neighbours' states, so its weight in the filled states can be too high.", "These states are calculated without spin–orbit coupling, which would split Te 5p.", "The remaining notes are on the crystal's structure and ground state.", "Nd is calculated as trivalent, with its 4f electrons held in the core, so their moment and levels are left out. Its PAW file is pslibrary's, regenerated with an added f projector that was set by agreement with VASP.", "The gap in r²SCAN+rVV10 is usually too narrow, but the 4f levels that are left out, above all Pr's and Tb's, can really lie inside a wide gap, and make the real one narrower still.", "The ground state's values with spin–orbit coupling are our DFT code's without it, plus the changes that VASP finds in r²SCAN, since our DFT code can't add it with our PAW files that hold 4f electrons in the core."], "values": {"filled_shells": {"Nd 5d": {"electrons_per_atom": 1.2, "centre_eV": -3.13, "lower_mark_eV": -5.5, "upper_mark_eV": -1.2}, "Mo 4d": {"electrons_per_atom": 3.4, "centre_eV": -4.32, "lower_mark_eV": -5.2, "upper_mark_eV": -3.0}, "Te 5s": {"electrons_per_atom": 1.4, "centre_eV": -7.82, "lower_mark_eV": -10.6, "upper_mark_eV": -0.5}, "Te 5p": {"electrons_per_atom": 1.9, "centre_eV": -4.08, "lower_mark_eV": -5.8, "upper_mark_eV": -1.0}, "O 2p": {"electrons_per_atom": 4.9, "centre_eV": -2.49, "lower_mark_eV": -5.1, "upper_mark_eV": -0.8}}, "shares_within_0.3_eV_of_the_valence_band_top_percent": {"O 2p": 72, "Te 5s": 12, "Te 5p": 10, "Nd 5d": 2, "Mo 4d": 1, "the rest": 3}, "shares_within_0.3_eV_of_the_conduction_band_bottom_percent": {"Mo 4d": 47, "O 2p": 30, "Te 5p": 12, "Nd 5d": 4, "the rest": 7}, "shares_of_the_highest_filled_state_percent": {"O 2p": 76, "Te 5s": 11, "Te 5p": 9, "Nd 5d": 1, "Mo 4d": 1, "the rest": 3}, "shares_of_the_lowest_empty_state_percent": {"Mo 4d": 41, "O 2p": 26, "Te 5p": 17, "Nd 5d": 5, "the rest": 9}}, "structure": {"cell": {"a": 17.582, "b": 11.33, "c": 5.32}, "sites": [["Nd", "8d", 0.063, 0.0772, 0.2464], ["Mo", "4c", 0.1808, 0.25, 0.7355], ["Te", "4c", 0.4514, 0.25, 0.785], ["Te", "8d", 0.1733, 0.5899, 0.7292], ["O", "4c", 0.0364, 0.25, 0.493], ["O", "4c", 0.1228, 0.25, 0.0153], ["O", "4c", 0.2726, 0.25, 0.8495], ["O", "4c", 0.3544, 0.25, 0.3538], ["O", "8d", 0.0116, 0.6181, 0.1055], ["O", "8d", 0.0746, 0.5665, 0.5914], ["O", "8d", 0.1632, 0.5157, 0.0346], ["O", "8d", 0.1737, 0.1213, 0.5416]], "relaxed_in": "r²SCAN+rVV10", "starting_structure": "a measured one from the Crystallography Open Database"}, "ground_state": {"method": "r²SCAN+rVV10", "program": "our DFT code", "energy_above_hull_meV_per_atom": 0, "magnetic_order_without_4f_moments": "none"}, "run_times": {"this_property": ["Our DFT code, r²SCAN+rVV10 single point with density of states (72 atoms, 45 k-points, 220-point k-mesh for the density of states): 11 min on 16 vCPUs (Intel Xeon)."]}}